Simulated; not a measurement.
{"formula": "ZrPd7Au4", "space_group": "P-1", "property": "Bader charges", "method": {"name": "r²SCAN, with Bader's analysis of the density", "program": "our DFT code", "known_error": "In our tests on over 100 crystals, our DFT code's and VASP's mean charges of an element differed by 0.01 e in the median, and by about 0.3 e at most, in perchlorates, where our DFT code's match a calculation with all the electrons."}, "notes": ["Sites are numbered by element in the order of the structure's list, and are given only where an element's atoms differ by 0.05 e or more.", "A Bader charge is not an oxidation state: in a salt it's usually smaller, and in an alloy it also counts how the atoms share the space.", "Our own script averages the atoms' charges, and gives any maximum of the density on a bond between two like atoms of a non-metal or metalloid to those atoms.", "Electrons between the atoms, as in an electride, count as an atom's unless the density has a maximum there.", "The values leave out spin–orbit coupling."], "structure": {"cell": {"a": 4.909, "b": 5.689, "c": 7.514, "alpha": 77.86, "beta": 71.14, "gamma": 89.6}, "sites": [["Zr", "1a", 0, 0, 0], ["Pd", "1c", 0, 0.5, 0], ["Pd", "2i", 0.1675, 0.9213, 0.3267], ["Pd", "2i", 0.3269, 0.3248, 0.6756], ["Pd", "2i", 0.4972, 0.7507, 0.0009], ["Au", "2i", 0.1666, 0.4213, 0.3318], ["Au", "2i", 0.3364, 0.8285, 0.6659]], "relaxed_in": "r²SCAN", "starting_structure": "a calculated one from the Alexandria database"}, "values": {"mean_charges_e": {"Zr": 1.87, "Pd": -0.16, "Au": -0.19}, "charges_of_unlike_sites_e": {"Pd1": -0.22, "Pd2": -0.09, "Pd3": -0.11, "Pd4": -0.24, "Au1": -0.13, "Au2": -0.25}, "mean_basin_volumes_Å3": {"Zr": 12.3, "Pd": 15.8, "Au": 17.6}}, "ground_state": {"method": "r²SCAN", "program": "our DFT code", "energy_above_hull_meV_per_atom": 22, "magnetic_order": "none"}, "run_times": {"this_property": ["Our DFT code, r²SCAN single point with Bader charges (12 atoms, 480 k-points): 57 s on 16 vCPUs (Intel Xeon)."]}}